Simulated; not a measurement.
{"formula": "Mg2ScPaS6", "space_group": "R3", "property": "band gap", "method": {"name": "HSE06, without phonons or spin–orbit coupling, but for the values that name the coupling", "program": "dft", "known_error": "In our three tests on gaps that end in an empty f level, HSE06 without spin–orbit coupling lay 0 to 1.1 eV above the measured optical gap."}, "notes": ["HSE06's band edges were sought on its k-mesh, at points where the ground state's bands lie at or near their edges, and where its own levels pointed to a narrower gap. So a place that symmetry doesn't fix is usually taken from those bands, and is only rough.", "The change that spin–orbit coupling makes to the gap is from HSE06 made self-consistent with it.", "Coordinates of k are in the reciprocal axes of the conventional cell.", "The remaining notes are on the crystal's structure and ground state.", "Few compounds of Pa have been made, so a missing competing phase is likelier than usual."], "structure": {"cell": {"a": 6.53, "c": 17.88}, "sites": [["Mg", "3a", 0, 0, 0], ["Mg", "3a", 0, 0, 0.4984], ["Sc", "3a", 0, 0, 0.1926], ["Pa", "3a", 0, 0, 0.6915], ["S", "9b", 0.0016, 0.6937, 0.0997], ["S", "9b", 0.0214, 0.3523, 0.2641]], "relaxed_in": "r²SCAN", "starting_structure": "a calculated one from the Alexandria database"}, "values": {"band_gap_eV": 3.04, "gap_type": "indirect", "valence_top_at": "near k = (0.27, 0.23, 0.24)", "conduction_bottom_at": "zone-boundary point k = (0.5, 0, 0.5)", "least_direct_gap_eV": 3.09, "least_direct_gap_at": "zone-boundary point k = (0.5, 0, 0.5)", "band_gap_with_spin_orbit_eV": 2.87, "least_direct_gap_with_spin_orbit_eV": 2.91}, "ground_state": {"method": "r²SCAN", "program": "dft", "energy_above_hull_meV_per_atom": 49, "band_gap_eV": 2.12, "band_gap_with_spin_orbit_eV": 1.9, "magnetic_order": "none"}, "notes_on_the_results": {"notes": ["At their nearest, the two edges' k-points lie 0.27 Å⁻¹ apart."]}, "run_times": {"this_property": ["HSE06 single point with band energies, 2 runs (10 atoms): 39 s (16 k-points, bands at 4 k-points) and 70 s (50 k-points, bands at 5 k-points) on 16 vCPUs (Intel Xeon).", "HSE06+SOC single point with band energies (10 atoms, 16 k-points, bands at 4 k-points): 3.5 min on 16 vCPUs (Intel Xeon).", "Together these used 85 vCPU-minutes."]}}